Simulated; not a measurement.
{"formula": "Ta2Ni3S8", "space_group": "Pbam", "property": "core-level shift in X-ray photoemission", "of": {"line": "S 2p", "reference": "2H-TaS₂, in space group 194"}, "method": {"name": "r²SCAN without spin–orbit coupling, with a core electron taken out of one atom in a supercell of 78 atoms, and the valence electrons relaxed (ΔSCF). Our own script subtracts the reference crystal's result", "program": "VASP 6.6.1, with our DFT code and pydefect 0.10.1 for a charged supercell's images", "known_error": "In our tests on 31 lines of mostly covalent crystals with a gap and no oxygen or halogen, it missed the measured shifts by 0.3 eV on average, usually too high, and by about 0.9 in diamond, AlN and ZnS, while in ionic oxides most shifts were about 1 eV too high."}, "notes": ["The hole leaves the supercell charged. The screening part includes a correction of +0.13 eV for its periodic images, with the electrons' permittivity of 11.0 to 15.2 that our DFT code gives in r²SCAN.", "Counted from the valence band's top, as the known error's measurements of such crystals are too, a shift tells as much of that top as of the atom's charge. Counted from the Fermi level, as most spectra are, the line would lie higher by up to that top's real distance from the conduction band. The top is r²SCAN's, whose error differs between kinds of state, so a small shift between two crystals with unlike tops may be the functional's.", "The sites of S are numbered as the structure lists them, and a value without a site is the mean over its atoms.", "A positive shift is a higher binding energy than the reference's. The initial-state part is from the level's depth in the ground state, and the screening part is positive where the hole is screened less well than in the reference. Satellites, vibrations and surfaces are left out.", "The level's depth is from the crystal's own cell, and the screening part from two runs of the supercell with the same settings, with the hole and without. There the hole's atom is a species of its own, and the others may have softer PAW files.", "The reference was calculated at its measured structure."], "structure": {"cell": {"a": 10.36, "b": 14.264, "c": 3.327}, "sites": [["Ni", "2a", 0, 0, 0], ["Ni", "4g", 0.1484, 0.2681, 0], ["Ta", "4h", 0.1888, 0.8742, 0.5], ["S", "4g", 0.015, 0.8455, 0], ["S", "4g", 0.2122, -0.0002, 0], ["S", "4h", 0.0788, 0.3604, 0.5], ["S", "4h", 0.2321, 0.7086, 0.5]], "relaxed_in": "r²SCAN", "starting_structure": "a measured one from the Crystallography Open Database"}, "values": {"binding_energy_from_the_valence_band_top_eV": 161.06, "binding_energy_shift_eV": 0.25, "initial_state_part_eV": 0.15, "screening_part_eV": 0.1, "binding_energy_from_the_valence_band_top_by_site_eV": {"S1": 161.48, "S2": 160.98, "S3": 160.88, "S4": 160.91}, "binding_energy_shift_by_site_eV": {"S1": 0.67, "S2": 0.17, "S3": 0.07, "S4": 0.1}, "initial_state_part_by_site_eV": {"S1": 0.48, "S2": -0.03, "S3": 0.08, "S4": 0.09}, "screening_part_by_site_eV": {"S1": 0.19, "S2": 0.2, "S3": -0.01, "S4": 0.01}, "counted_from": "the valence band's top", "reference_counted_from": "the Fermi level"}, "ground_state": {"method": "r²SCAN", "program": "our DFT code", "energy_above_hull_meV_per_atom": 0, "magnetic_order": "none"}, "notes_on_the_results": {"notes": ["The remaining notes are on the crystal's structure and ground state.", "At its size, the gap in r²SCAN is typically 20 to 40% too narrow, by our tests, and can be under half the real one."]}, "run_times": {"this_property": ["Our DFT code, r²SCAN DFPT permittivity and Born charges with their ground state (26 atoms, 72 k-points, further k-points of its own for the field's response): 2.1 min on 16 vCPUs (AMD EPYC).", "pydefect, image-charge correction: 2 s on 4 vCPUs (Intel Xeon).", "Its runs, timed or not, include those on its reference."]}}